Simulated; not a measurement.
{"formula": "Rb3SI", "space_group": "Pnma", "property": "orbital make-up of the electronic states", "method": {"name": "r²SCAN+rVV10, with Löwdin's projections of the states", "program": "our DFT code", "known_error": "In our tests on 61 crystals, our DFT code and VASP agreed within 0.05 eV on a centre and 1 point on a share nine times in ten, but another choice of orbitals often changes a share by 10 to 60% of itself, and typically moves a centre by 0.1 eV, or by 0.3 for an early metal's d and 0.7 for a metal's p."}, "notes": ["Our DFT code projects the states on free atoms' orbitals, made orthogonal by Löwdin's method, and our own script averages over energy, so counts and shares are approximate.", "A shell's centre is the mean energy of the middle 80% of its filled states, over all its element's atoms, and its marks are the means around their 10% and 90% points. Its count includes its share of the bonds, so a formally empty shell has one too.", "Energies are from the valence-band top, and states are counted down to −17 eV. A shell may have gaps between its marks, so its centre is a mean and needn't be a level. Weight in a distant band can pull a mark far out, and the centre too.", "The shares of the highest filled and the lowest empty state are means over any states that are degenerate with them. Those within 0.3 eV can differ, since a flatter band nearby can outweigh that state.", "These states are calculated without spin–orbit coupling, which would split I 5p and Rb 4p.", "The remaining notes are on the crystal's structure and ground state.", "The gap in r²SCAN+rVV10 is typically 20 to 30% too narrow, by our tests."], "caution": "Some of these results are doubtful; see the notes after them.", "values": {"filled_shells": {"Rb 4p": {"electrons_per_atom": 6.0, "centre_eV": -10.97, "lower_mark_eV": -11.4, "upper_mark_eV": -10.5}, "S 3p": {"electrons_per_atom": 5.4, "centre_eV": -0.22, "lower_mark_eV": -0.5, "upper_mark_eV": -0.1}, "I 5p": {"electrons_per_atom": 5.7, "centre_eV": -2.66, "lower_mark_eV": -3.0, "upper_mark_eV": -2.4}}, "shares_within_0.3_eV_of_the_valence_band_top_percent": {"S 3p": 92, "I 5p": 1, "the rest": 7}, "shares_within_0.3_eV_of_the_conduction_band_bottom_percent": {"S 3p": 3, "I 5p": 1, "the rest": 96}, "shares_of_the_highest_filled_state_percent": {"S 3p": 95, "the rest": 4}, "shares_of_the_lowest_empty_state_percent": {"S 3p": 1, "the rest": 99}}, "structure": {"cell": {"a": 8.7, "b": 5.089, "c": 18.969}, "sites": [["Rb", "4c", 0.0168, 0.25, 0.088], ["Rb", "4c", 0.1539, 0.25, 0.7013], ["Rb", "4c", 0.3712, 0.25, 0.9572], ["S", "4c", 0.2655, 0.25, 0.5446], ["I", "4c", 0.1473, 0.25, 0.3021]], "relaxed_in": "r²SCAN+rVV10", "starting_structure": "a calculated one from the Alexandria database"}, "ground_state": {"method": "r²SCAN+rVV10", "program": "our DFT code", "energy_above_hull_meV_per_atom": 23, "magnetic_order": "none"}, "notes_on_the_results": {"notes": ["The highest energy at which Rb 4p holds most of the states is −10.55 eV, and the next band begins 0.80 eV above that.", "The rest of the states lies in shells that aren't named, such as most elements' outer s, or in no orbital, as between the atoms. At the conduction-band bottom it is so large that the named shells are a poor description. Most metals' empty p shells aren't projected on, so their neighbours' counts and shares take in part of that weight."]}, "run_times": {"this_property": ["Our DFT code, r²SCAN+rVV10 single point with density of states (20 atoms, 45 k-points, 231-point k-mesh for the density of states): 49 s on 16 vCPUs (Intel Xeon)."]}}